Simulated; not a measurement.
{"formula": "AuGa2", "space_group": "Fm-3m", "property": "the elastic constants, and the bulk, shear and Young's moduli", "method": {"name": "small strains, starting from the crystal as relaxed in rVV10", "program": "VASP 6.6.1", "run_in": "rVV10", "as_run": ["VASP strained the relaxed crystal, in rVV10."], "in_general": "The cell is strained slightly along each independent direction, its atoms are relaxed, and the elastic constants are read from the stresses, in the ground state's own method and magnetic order. The moduli are Hill's means for a dense polycrystal at 0 K. They say how a perfect crystal gives at first, and nothing of when it yields or breaks. Our DFT code, VASP or ABINIT gives the forces and stresses, and our own scripts fit the constants to them. Outside our DFT code they also relax the atoms, and they correct VASP's stress for its cutoff."}, "notes": ["VASP strained the relaxed crystal, in rVV10."], "values": {"bulk_modulus_in_GPa": 59, "shear_modulus_in_GPa": 13, "Young's_modulus_in_GPa": 37}, "structure": {"cell": {"a": 6.307}, "sites": [["Au", "4a", 0, 0, 0], ["Ga", "8c", 0.25, 0.25, 0.25]], "relaxed_in": "rVV10", "starting_structure": "a measured one from the Crystallography Open Database"}, "notes_on_the_results": {"notes": ["Elastic constants in GPa (atoms relaxed under strains of about 2%): C₁₁ = 70.9, C₁₂ = 53.1, C₄₄ = 17.7.", "A polycrystal, by Hill's mean: bulk modulus 59.0 GPa, shear modulus 13.4 GPa, Young's modulus 37.4 GPa, Poisson's ratio 0.39."]}, "run_times": {"this_calculation": ["The learned potential PET-OMat, finite-difference Hessian to precondition DFT's relaxation, 2 runs (3 atoms): 9 to 10 s each on 4 vCPUs (AMD EPYC).", "VASP, rVV10 relaxation in a fixed cell for the elastic constants, 2 runs (3 atoms, 17×17×17 k-mesh, 3 steps): 5.4 to 5.6 min each on 16 vCPUs (AMD EPYC).", "Together these used 3.0 vCPU-hours."]}}